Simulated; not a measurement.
{"formula": "Ba4TiAs4", "space_group": "P-43n", "property": "surface energy and band edges", "of": {"face": "(1 1 0)", "terminations": ["Ba, with BaAs at 0.35 Å, TiAs at 0.46 Å, Ba at 0.65 Å, As (out of BaAs) at 0.81 Å and BaAs at 2.44 Å beneath it as cut", "Ba (out of BaAs), with As at 0.65 Å and Ba at 2.18 Å beneath it as cut"]}, "method": {"name": "r²SCAN+rVV10 on a slab", "program": "dft"}, "notes": ["The cut isn't flat, but goes round some atoms.", "The cut breaks 12.5 Ba–As (3.31 to 3.54 Å) and 0.8 Ti–As (2.48 Å) bonds per nm², for the two new faces together.", "The slab's two sides differ, so its energy and stress are their means, and any pair of numbers is in the order of the terminations.", "The slab is bare and stoichiometric. A learned potential (PET-OMat) chose its cut.", "The remaining notes are on the crystal's structure and ground state.", "The gap in r²SCAN+rVV10 is typically 20 to 30% too narrow, by our tests."], "caution": "Some of these results are doubtful; see the notes after them.", "structure": {"cell": {"a": 13.456}, "sites": [["Ba", "8e", 0.1485, 0.1485, 0.1485], ["Ba", "24i", 0.0924, 0.3515, 0.8635], ["Ti", "2a", 0, 0, 0], ["Ti", "6c", 0.25, 0.5, 0], ["As", "8e", 0.394, 0.394, 0.394], ["As", "24i", 0.105, 0.3513, 0.612]], "relaxed_in": "r²SCAN+rVV10", "starting_structure": "a measured one from the Crystallography Open Database", "slab": {"atoms": 216, "thickness_A": 28.5, "surface_cell": {"a": 13.46, "b": 19.03, "gamma": 90.0}}}, "values": {"mean_surface_energy_J_per_m2": null, "ionisation_energy_eV": null, "electron_affinity_eV": null}, "ground_state": {"method": "r²SCAN+rVV10", "program": "dft", "energy_above_hull_meV_per_atom": 0, "magnetic_order": "none"}, "notes_on_the_results": {"notes": ["As cut, the slab has an electric field inside, from a polar cut or from charge that passes between its sides, and it wasn't relaxed. Another termination of this face needn't have one. Such a field tilts a slab's levels, and makes its energy depend on its thickness. So its figures are unreliable, and none is given as a value."], "on_the_method": {"known_error": "None applies, since it gives no value."}}, "run_times": {"this_property": ["The learned potential PET-OMat, first guess at the structure, which DFT may not use (72 atoms): 10 s on 4 vCPUs (AMD EPYC).", "The learned potential PET-OMat, screening and relaxations of candidate slabs, 6 runs: from 8 s (at most 128 atoms) to 5.0 min (at most 200 atoms, 4 faces) on 16 vCPUs (AMD EPYC), summing to 13 min.", "r²SCAN+rVV10 single point, 19 runs: from 27 s (72 atoms, 3×3×3 k-mesh) to 12 min (144 atoms, 25 k-points, cell with vacuum) on 16 vCPUs, summing to 57 min.", "r²SCAN+rVV10 single point, 10 runs (cell with vacuum): from 3.9 min (216 atoms, 3 k-points) to 30 min (216 atoms, 10 k-points) on 32 vCPUs, summing to 2.4 h.", "r²SCAN+rVV10 relaxation in a fixed cell, 5 runs (cell with vacuum): from 61 s (72 atoms, 4 k-points, 5 steps) to 11 min (144 atoms, 2 k-points, 5 steps) on 16 vCPUs, summing to 33 min.", "r²SCAN+rVV10 relaxation in a fixed cell, 4 runs (cell with vacuum): from 7.7 min (216 atoms, 2 k-points, 6 steps) to 36 min (216 atoms, 6 k-points, 6 steps) on 32 vCPUs (Intel Xeon), summing to 65 min.", "r²SCAN+rVV10 single point with band energies, 2 runs: 22 s (72 atoms, 4 k-points, bands at 1 k-point) and 10 min (144 atoms, 9 k-points, bands at 14 k-points, cell with vacuum) on 16 vCPUs (AMD EPYC).", "r²SCAN+rVV10 single point with band energies, 3 runs (216 atoms, cell with vacuum): from 25 min (3 k-points, bands at 10 k-points) to 54 min (10 k-points, bands at 10 k-points) on 32 vCPUs (Intel Xeon), summing to 1.8 h.", "HSE06 single point (72 atoms, 4 k-points): 41 s on 32 vCPUs (AMD EPYC).", "HSE06 single point (72 atoms, 4 k-points, cell with vacuum): 5.9 min on 16 vCPUs (AMD EPYC).", "HSE06 single point, out of memory (144 atoms, 2 k-points, cell with vacuum): 11 s on 16 vCPUs (AMD EPYC).", "Together these used 199 vCPU-hours.", "These runs were for 6 cuts of its faces together."]}}